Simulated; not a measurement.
{"formula": "BaCaCd2F8", "space_group": "Pmmm", "property": "Bader charges", "method": {"name": "r²SCAN, with Bader's analysis of the density", "program": "our DFT code", "known_error": "In our tests on over 100 crystals, our DFT code's and VASP's mean charges of an element differed by 0.01 e in the median, and by about 0.3 e at most, in perchlorates, where our DFT code's match a calculation with all the electrons."}, "notes": ["A Bader charge is not an oxidation state: in a salt it's usually smaller, and in an alloy it also counts how the atoms share the space.", "Our own script averages the atoms' charges, and gives any maximum of the density on a bond between two like atoms of a non-metal or metalloid to those atoms.", "The remaining notes are on the crystal's structure and ground state.", "The gap of a halide in r²SCAN is typically 25 to 35% too narrow, by our tests."], "values": {"mean_charges_e": {"Ba": 1.7, "Ca": 1.7, "Cd": 1.53, "F": -0.81}, "mean_basin_volumes_Å3": {"Ba": 22.3, "Ca": 11.6, "Cd": 14.4, "F": 14.1}}, "structure": {"cell": {"a": 3.979, "b": 5.652, "c": 7.846}, "sites": [["Ba", "1a", 0, 0, 0], ["Ca", "1c", 0, 0, 0.5], ["Cd", "2t", 0.5, 0.5, 0.2629], ["F", "2o", 0.5, 0.283, 0], ["F", "2p", 0.5, 0.2455, 0.5], ["F", "4u", 0, 0.2658, 0.2716]], "relaxed_in": "r²SCAN", "starting_structure": "a calculated one from the Alexandria database"}, "ground_state": {"method": "r²SCAN", "program": "our DFT code", "energy_above_hull_meV_per_atom": 59, "magnetic_order": "none"}, "run_times": {"this_property": ["Our DFT code, r²SCAN single point with Bader charges (12 atoms, 210 k-points): 20 s on 4 vCPUs (Intel Xeon)."]}}